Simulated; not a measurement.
{"formula": "La6AgGa", "space_group": "I4/mmm", "property": "plasma frequency and Fermi velocity", "method": {"name": "r²SCAN", "program": "The DFT code and BoltzTraP2 26.3.1", "known_error": "In our tests on 28 metals, its plasma frequencies missed the measured ones by 13% in the median and were mostly too high, most of all in the magnets Fe and FeSn, at 1.7 and 2.6 times the measured."}, "notes": ["BoltzTraP2 interpolated the bands from 1791 irreducible k-points. The sums over the Fermi surface are at 300 K, without spin–orbit coupling. The plasma frequency is Drude's, unscreened. All electrons are taken to have one mean free path λ, which isn't calculated. Correlations that make electrons heavier are left out.", "These are the figures of the magnetic order that is given, and can change much with that order.", "The remaining notes are on the crystal's structure and ground state.", "r²SCAN can give a metal moments that are too large, or that the real one lacks, and can choose the wrong order."], "values": {"plasma_frequency_eV": 2.74, "rms_fermi_velocity_1e5_m_per_s": 3.4, "resistivity_times_mean_free_path_1e-16_ohm_m2": 24.2, "lowest_plasma_frequency_eV": 1.2, "highest_plasma_frequency_eV": 3.25, "resistivity_times_mean_free_path_along_best_axis_1e-16_ohm_m2": 17.6, "resistivity_times_mean_free_path_along_worst_axis_1e-16_ohm_m2": 99.7}, "structure": {"cell": {"a": 5.478, "c": 17.633}, "sites": [["La", "4e", 0, 0, 0.2528], ["La", "8g", 0, 0.5, 0.1012], ["Ag", "2a", 0, 0, 0], ["Ga", "2b", 0, 0, 0.5]], "relaxed_in": "r²SCAN", "starting_structure": "a calculated one from the Alexandria database"}, "ground_state": {"method": "r²SCAN", "program": "dft", "energy_above_hull_meV_per_atom": 9, "magnetic_order": "antiferromagnetic"}, "notes_on_the_results": {"notes": ["The plasma frequency is 3.25 eV in the ab plane and 1.20 along c, with a root mean square of 2.74. On their own k-mesh, these sums have 0.82 states per eV and atom at the Fermi level.", "The resistivity times λ is 17.6 × 10⁻¹⁶ Ω m² in the ab plane and 99.7 along c, with a harmonic mean of 24.2."]}, "run_times": {"this_property": ["r²SCAN single point with band energies, 15 runs (16 atoms, 243 k-points, spin-polarised): from 20 s (bands at 26 k-points) to 4.0 min (bands at 320 k-points) on 16 vCPUs, summing to 37 min.", "BoltzTraP2, band interpolation and Boltzmann transport, 6 runs (16 atoms, 30 bands): from 4 s (26 irreducible k-points) to 29 s (1,791 irreducible k-points) on 4 vCPUs (AMD EPYC), summing to 65 s.", "Together these used 10 vCPU-hours."]}}